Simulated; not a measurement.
{"formula": "Hf2Cu", "space_group": "I4/mmm", "property": "relaxed structure and ground state", "method": {"name": "optB88-vdW", "program": "VASP 6.6.1", "in_general": "The crystal is relaxed with density functional theory in VASP, a plane-wave PAW code, using optB88-vdW, a nonlocal van der Waals functional, with spin. DFT starts from a learned potential's guess (PET-MAD or PET-OMat) where that lies near the starting structure, and from the starting structure too where the guess goes far. A few collinear magnetic orders are tried wherever a moment survives, and the relaxation keeps the starting symmetry unless such an order lowers it. All this is at 0 K, for perfectly ordered crystals, without zero-point energy, spin–orbit coupling or a Hubbard U. VASP gives the energies, forces and stresses, and our own optimiser moves the atoms and the cell, with the stress corrected for the finite cutoff."}, "values": {"volume_Å3_per_atom": 18.57, "density_g_per_cm3": 12.54, "formation_energy_eV_per_atom": -0.178, "band_gap_eV": 0.0, "magnetic_order": "none"}, "structure": {"cell": {"a": 3.168, "c": 11.104}, "sites": [["Hf", "4e", 0, 0, 0.3434], ["Cu", "2a", 0, 0, 0]], "relaxed_in": "optB88-vdW", "starting_structure": "a measured one from the Crystallography Open Database", "before_relaxation": {"space_group": "I4/mmm", "cell": {"a": 3.17, "c": 11.133}, "sites": [["Hf", "4e", 0, 0, 0.34], ["Cu", "2a", 0, 0, 0]]}}, "measured": ["Measured at an unlisted temperature: a = 3.170 Å and c = 11.133 Å (Transactions of the Metallurgical Society of AIME 224, 195, 1962; COD 1524980). The relaxed volume is 0.4% smaller. In the measured cell, the relaxed fractional coordinates put every atom within 0.04 Å of its measured place."], "notes_on_the_results": {"notes": ["Relaxed Hf₂Cu: space group I4/mmm, 3 atoms in the primitive cell, 18.57 Å³ per atom, 12.54 g/cm³", "Neighbours: Hf has 4 Cu at 2.84 Å and 9 Hf (4 at 3.05, 4 at 3.17 and 1 at 3.48 Å). Cu has 8 Hf at 2.84 Å and 4 Cu at 3.17 Å [distorted cuboctahedron].", "Formation energy: −0.178 eV per atom, from hcp Hf (space group P6_3/mmc) and fcc Cu (space group Fm-3m).", "Magnetism: no moments. No lower state came from starting with parallel spins.", "Band gap (optB88-vdW): none, so it is a metal. The density of states at the Fermi level, averaged over about 0.1 eV, is 0.47 per eV per atom."]}, "run_times": {"this_calculation": ["VASP, optB88-vdW single point, 3 runs (3 atoms, light settings): from 14 s (400 k-points) to 36 s (100 k-points, spin-polarised) on 16 vCPUs, summing to 74 s.", "The learned potential PET-OMat, finite-difference Hessian to precondition DFT's relaxation, 2 runs (3 atoms): 15 to 16 s each on 4 vCPUs (Intel Xeon).", "VASP, optB88-vdW relaxation, 2 runs (3 atoms): 66 s (400 k-points, 4 steps) and 1.9 min (1,944 k-points, 3 steps) on 16 vCPUs.", "VASP, optB88-vdW single point with band energies (3 atoms, 800 k-points, bands at 184 k-points): 50 s on 16 vCPUs (AMD EPYC).", "Together these used 83 vCPU-minutes."]}}